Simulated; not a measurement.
{"material": "A free film of monoclinic (P2₁/c) Hf0.5Zr0.5O2 with (-111) faces, 2 layers of cations thick, at its crystal's own lattice, with 4 × (H2O taken up) on each face of the cell", "series": ["A free film of monoclinic (P2₁/c) Hf0.5Zr0.5O2 with (-111) faces, 2 layers of cations thick, at its crystal's own lattice, with both faces ended alike. What changes is the ending.", "A free film of monoclinic (P2₁/c) Hf0.5Zr0.5O2 with (-111) faces, at its crystal's own lattice, with 4 × (H2O taken up) on each face of the cell. What changes is the thickness.", "A free film of a compound in the phase monoclinic (P2₁/c) with (-111) faces, 2 layers of cations thick, at its crystal's own lattice, with 4 × (H2O taken up) on each face of the cell. What changes is the compound.", "A free film of Hf0.5Zr0.5O2 with faces that come from the fluorite cube's {111}, 2 layers of cations thick, at its crystal's own lattice, with 4 × (H2O taken up) on each face of the cell. What changes is the phase and its face."], "method": "Plane-wave PAW DFT in VASP 6.6.1, with static nuclei and a 600 eV cutoff, on a neutral periodic film of Zr4Hf4O24H16 with 14 Å of vacuum and a dipole correction. It was cut from the crystal's r²SCAN+rVV10 structure (indexed on a cell of 5.107, 5.209 and 5.268 Å at 90.0°, 99.2° and 90.0°), with a face of 6.726 × 7.295 Å at 63.6°. Hf and Zr fill alternate planes, which cross the film. Energies are on a 1×2 k-mesh that is shifted off Γ. Levels are on a 2×2 one with Γ, which can miss a band's edge, and so are HSE06's energies, as differences from r²SCAN+rVV10's. One-shot HSE06 is HSE06's energy and levels on r²SCAN+rVV10's orbitals, without self-consistency. There is no vibrational energy, substrate or electrode. The learned potential PET-MAD, with an electrostatic term of ours, relaxed 1493 arrangements of a face on 1 cut of the crystal, with the inside held, and then 48 whole films. It also relaxed 6 starts made from the forms that like films take at another thickness or strain, in a smaller cell or in a like compound, or from its own with Hf and Zr exchanged. With steps from PET-MAD, r²SCAN+rVV10 relaxed 4 structures, and this is the lowest that keeps the phase. The others ended +0.01, +0.06 and +0.07 eV from it. No larger cell was searched, and no other phase unless this film or a like one fell into it. Every atom was free, with no symmetry. The other functionals' values are single points on that structure and on its crystal's. By our own marks, a film keeps its phase if at most a twentieth of its middle layers' bonds break, as few are new, and as vectors they lie within 0.42 Å of the crystal's on average. A bond that moves by over 1.2 Å counts as broken.", "known_errors": ["r²SCAN+rVV10's adsorption energies of water, with no vibrations, against 10 heats measured on oxides' powders: 39% off on average (our mark is 25%), and 10 are too large in size; the changes between them are 59% off (mark 50%), and 26 of 33 go the right way. This missed our marks.", "r²SCAN+rVV10's adsorption energies of water and ammonia, with no vibrations, against 6 from thermal desorption off single faces of TiO2 and MgO: 24% off on average (our mark is 25%), and 5 are too large in size; the changes between them are 40% off (mark 50%), and 6 of 6 go the right way. This met our marks.", "r²SCAN+rVV10's surface energies with water, against 7 measured on powders: 62% off on average (our mark is 25%), and 0 are too large in size; the changes between them are 92% off (mark 50%), and 13 of 17 go the right way. This missed our marks.", "The crystals' ionisation energies in HSE06, one-shot or self-consistent, against 9 from photoemission on oxides and GaN: 7% off on average (our mark is 10%), and 3 are too large in size; the changes between them are 71% off (mark 50%), and 24 of 27 go the right way. This missed our marks.", "A search with twice the effort, from another seed, found a lower form, by over 0.02 J/m², in 3 of 34 films with an ending or moved ions that keep their phase. The largest gain was 0.09 J/m², or 8% of their mean surface energy.", "The records give the forms so found, but a film with no such start may have missed as much.", "With hydrogen on the faces, the levels depend on which of several nearly tied arrangements is lowest. In 33 of our first 94 watered films with several forms, those within 0.1 eV of each other differed by over 0.5 eV in the vacuum's step, and by up to 1.9 eV, or 30% of an ionisation energy.", "In PBEsol, Quantum ESPRESSO's energies for each area differ from VASP's by 1.1% on average, in 82 of our bare films.", "On average over the 306 of our bare Hf0.5Zr0.5O2 films that had both, one-shot HSE06 differs from self-consistent HSE06 by 0.2% in the energy for each area, +0.05 eV (+0.6%) in the ionisation energy and +0.13 eV (+2.4%) in the gap."], "doubts": ["Some of these results are doubtful; see the notes after them."], "thickness_at_the_crystal's_density_nm": 0.63, "r²SCAN+rVV10_phase": "Of the 34 bonds that its middle has as cut, it has broken 0, and it has made 0 new. As vectors they lie 0.09 Å from the crystal's. The coordination there is 6.7. So it keeps its phase.", "energies": {"about": "The film's energy over that of its crystal and the gases, for the area of its two faces, so it's their mean. The cell takes up 8 H2O, as free molecules at 0 K.", "surface_energy_J_per_m2": {"r²SCAN+rVV10": -0.4, "r²SCAN": -0.418, "PBEsol": -0.503, "LDA": -0.816, "one-shot HSE06": -0.296, "HSE06": -0.305}, "the_compound's_usual_phase": "monoclinic (P2₁/c)", "the_film's_energy_over_that_phase's_crystal_and_the_gases_meV_per_cation": {"r²SCAN+rVV10": -274.1, "r²SCAN": -286.9, "PBEsol": -345.3, "LDA": -559.6, "one-shot HSE06": -203.3, "HSE06": -208.9}, "coverage": "9.10 × (H2O taken up) per nm²", "energy_of_the_change_from_the_bare_film_eV": {"for": "each (H2O taken up)", "r²SCAN+rVV10": -1.224, "r²SCAN": -1.087, "PBEsol": -1.099, "LDA": -1.46, "one-shot HSE06": -0.926, "HSE06": -0.93, "methods_agree_on_the_sign": "yes"}}, "r²SCAN+rVV10_stress": {"about": "The film's stress beyond its crystal's, as the mean of its two faces. It's positive where a face would shrink, and x is along the cell's first axis.", "surface_stress_N_per_m": {"xx": 1.36, "yy": 1.43, "xy": 0.15}}, "levels_eV": {"the_top's_vacuum_over_the_bottom's": {"r²SCAN+rVV10": -0.01, "r²SCAN": -0.01, "PBEsol": -0.01, "LDA": -0.01, "HSE06": -0.02}, "about_the_edges": "Against the vacuum beside each face. The film's own edges are its last filled and first empty levels, wherever in the film they lie. The crystal's edges are those of the bulk, placed by the mean potential at the middle layers' cations, so they leave out surface states and confinement.", "the_film's_own_edges": {"r²SCAN+rVV10": {"top": {"ionisation_energy": 5.54, "electron_affinity": 0.92}, "bottom": {"ionisation_energy": 5.55, "electron_affinity": 0.93}, "gap": 4.62}, "one-shot HSE06": {"top": {"ionisation_energy": 6.29, "electron_affinity": 0.52}, "bottom": {"ionisation_energy": 6.31, "electron_affinity": 0.54}, "gap": 5.77}, "HSE06": {"top": {"ionisation_energy": 6.26, "electron_affinity": 0.71}, "bottom": {"ionisation_energy": 6.28, "electron_affinity": 0.73}, "gap": 5.55}}, "the_crystal's_edges": {"r²SCAN+rVV10": {"top": {"ionisation_energy": 5.44, "electron_affinity": 1.17}, "bottom": {"ionisation_energy": 5.45, "electron_affinity": 1.19}, "gap": 4.27}, "one-shot HSE06": {"top": {"ionisation_energy": 6.17, "electron_affinity": 0.73}, "bottom": {"ionisation_energy": 6.19, "electron_affinity": 0.74}, "gap": 5.44}, "HSE06": {"top": {"ionisation_energy": 6.14, "electron_affinity": 0.79}, "bottom": {"ionisation_energy": 6.16, "electron_affinity": 0.81}, "gap": 5.35}}, "change_in_the_crystal's_ionisation_energy_from_the_bare_film_as_the_faces'_mean": {"r²SCAN+rVV10": -1.57, "one-shot HSE06": -1.57, "HSE06": -1.57, "methods_agree_on_the_sign": "yes"}}, "r²SCAN+rVV10_structure": {"about": "Coordinations are Hoppe's effective ones, with their weighted bond lengths. An anion's charge is Bader's, with its hydrogens'. A face's anions are those down to 1.2 Å under its outer layer of cations.", "space_group_within_0.05_A": "P1", "its_cut_leaves_two_like_faces": true, "the_crystal": {"coordination": 6.7, "bond_A": 2.134, "bader_charge_e": 2.67, "anions": ["4 O on 3 cations at 2.09 Å, -1.31 e", "4 O on 4 cations at 2.20 Å, -1.36 e"]}, "layers_of_cations_from_the_top": {"coordination": [6.7, 6.7], "bond_A": [2.14, 2.141], "bader_charge_e": [2.67, 2.67]}, "spacings_between_them_A": [3.138], "their_changes_from_the_crystal's_percent": [-0.3], "each_face's_anions_and_any_foreign_ones_inside": {"top": ["4 O on 3 cations at 2.12 Å, -1.32 e", "2 O on 4 cations at 2.18 Å, -1.35 e", "1 OH on 1 cation at 2.14 Å, -0.69 e", "1 OH on 2 cations at 2.19 Å, -0.70 e", "1 OH2 on 0 cations, -0.02 e", "2 OH2 on 1 cation at 2.35 Å, +0.00 e"], "bottom": ["4 O on 3 cations at 2.12 Å, -1.32 e", "2 O on 4 cations at 2.18 Å, -1.35 e", "1 OH on 1 cation at 2.17 Å, -0.69 e", "1 OH on 2 cations at 2.19 Å, -0.70 e", "1 OH2 on 0 cations, -0.02 e", "2 OH2 on 1 cation at 2.35 Å, +0.00 e"]}, "cell_A": [[6.726, 0.0, 0.0], [3.239, 6.537, 0.0], [0.0, 0.0, 25.4]], "fractional_positions": {"H": "0.6847 0.6338 0.7245; 0.8677 0.7799 0.6734; 0.5663 0.7443 0.6721; 0.2060 0.3351 0.6635; 0.3585 0.0995 0.6584; 0.2295 0.8696 0.6545; 0.8445 0.9900 0.6514; 0.6904 0.4128 0.6415; 0.9354 0.5701 0.3587; 0.7873 0.0046 0.3491; 0.4045 0.1165 0.3444; 0.2775 0.8843 0.3401; 0.4307 0.6488 0.3364; 0.7634 0.2156 0.3279; 0.0686 0.2424 0.3272; 0.9456 0.3574 0.2755", "O": "0.7144 0.6454 0.6879; 0.3615 0.2378 0.6611; 0.9498 0.8464 0.6556; 0.3524 0.8945 0.6426; 0.7102 0.3097 0.6153; 0.0625 0.4522 0.5921; 0.6197 0.9752 0.5815; 0.3136 0.6169 0.5719; 0.0374 0.9947 0.5587; 0.7072 0.6376 0.5353; 0.2684 0.1673 0.5268; 0.6286 0.2829 0.5142; 0.0036 0.7000 0.4856; 0.3679 0.8183 0.4737; 0.9235 0.3500 0.4645; 0.6002 0.9894 0.4410; 0.3248 0.3665 0.4276; 0.0113 0.0119 0.4186; 0.5732 0.5332 0.4084; 0.9191 0.6713 0.3853; 0.2817 0.0908 0.3559; 0.6821 0.1485 0.3458; 0.2748 0.7460 0.3376; 0.9192 0.3434 0.3122", "Hf": "0.4221 0.3054 0.5760; 0.3913 0.8587 0.5589; 0.7187 0.6804 0.4523; 0.6845 0.2317 0.4360", "Zr": "0.9480 0.7552 0.5643; 0.9152 0.3054 0.5479; 0.2429 0.1269 0.4407; 0.2118 0.6797 0.4239"}}, "notes_on_the_results": {"doubts": ["Some of its molecules are on no cation, and can turn at little cost, so its levels and the vacuum's step are those of just one of many nearly tied arrangements."]}, "run_times": ["a crystal's r²SCAN+rVV10 relaxation in VASP, with steps from PET-MAD (12 atoms): 255 s on 16 vCPUs (AMD EPYC).", "a search of the faces with the learned potential PET-MAD, 5 runs (24 to 48 atoms): 104 to 1,145 s each on 16 vCPUs (AMD EPYC, Intel Xeon).", "a film's r²SCAN+rVV10 relaxation in VASP, with steps from PET-MAD (24 atoms): 350 s on 8 vCPUs (Intel Xeon).", "a film's r²SCAN+rVV10 relaxation in VASP, with steps from PET-MAD, 4 runs (48 atoms): 345 to 583 s each on 16 vCPUs (AMD EPYC, Intel Xeon).", "relaxations with the learned potential PET-MAD, 3 runs (24 to 48 atoms): 31 to 35 s each on 8 vCPUs (AMD EPYC, Intel Xeon).", "a film's single points in VASP, in r²SCAN+rVV10, r²SCAN, PBEsol and the LDA, with Bader's charges by critic2 (48 atoms): 452 s on 16 vCPUs (AMD EPYC).", "a film's one-shot HSE06 single point in VASP, after one in r²SCAN+rVV10, 2 runs (24 to 48 atoms): 244 to 589 s each on 16 vCPUs (AMD EPYC).", "a film's HSE06 single point in VASP, after one in r²SCAN+rVV10 (48 atoms): 2,317 s on 32 vCPUs (Intel Xeon).", "a crystal's single points in VASP, in r²SCAN+rVV10, r²SCAN, PBEsol and the LDA, with Bader's charges by critic2 (12 atoms): 233 s on 8 vCPUs (AMD EPYC).", "a crystal's one-shot HSE06 single point in VASP, after one in r²SCAN+rVV10, 2 runs (12 atoms): 210 to 269 s each on 8 vCPUs (AMD EPYC).", "a crystal's HSE06 single point in VASP, after one in r²SCAN+rVV10, 2 runs (12 atoms): 929 to 1,204 s each on 32 vCPUs (AMD EPYC).", "a crystal's single points in VASP, in r²SCAN+rVV10, r²SCAN, PBEsol and the LDA, with Bader's charges by critic2 (12 atoms): 322 s on 16 vCPUs (AMD EPYC).", "a film's single points in VASP, in r²SCAN+rVV10, r²SCAN, PBEsol and the LDA, with Bader's charges by critic2 (24 atoms): 340 s on 8 vCPUs (Intel Xeon).", "a film's HSE06 single point in VASP, after one in r²SCAN+rVV10 (24 atoms): 1,218 s on 16 vCPUs (AMD EPYC).", "a molecule's r²SCAN+rVV10 relaxation in VASP, and its single points in the other functionals (3 atoms): 457 s on 16 vCPUs (AMD EPYC)."]}